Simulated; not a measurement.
{"formula": "PbCrTeO6", "space_group": "C2", "property": "band gap", "method": {"name": "HSE06, without phonons or spin–orbit coupling, but for the values that name the coupling", "program": "dft", "known_error": "In our tests on 44 magnetic insulators of 3d metals, HSE06 missed the measured gap, mostly an edge of absorption, by 0.7 eV on average, and was usually too wide."}, "notes": ["Whether the gap is direct is judged in the zone of the magnetic cell, which is twice as large as the crystal's primitive cell and folds its bands.", "That is with the moments along c, and is only an estimate, since a magnet's band edges may be other states in the two methods.", "The remaining notes are on the crystal's structure and ground state.", "r²SCAN can choose the wrong magnetic order, or give one to a crystal that really has none."], "values": {"band_gap_eV": 1.82, "gap_type": "indirect, but nearly direct", "least_direct_gap_eV": 1.85, "band_gap_with_spin_orbit_eV": 1.79}, "structure": {"cell": {"a": 5.195, "b": 8.806, "c": 5.386, "beta": 91.21}, "sites": [["Pb", "2a", 0, 0, 0], ["Cr", "2b", 0, 0.6675, 0.5], ["Te", "2b", 0, 0.3258, 0.5], ["O", "4c", 0.1176, 0.4936, 0.6988], ["O", "4c", 0.1919, 0.1837, 0.7019], ["O", "4c", 0.1927, 0.7955, 0.7009]], "relaxed_in": "r²SCAN", "starting_structure": "a calculated one from the Alexandria database"}, "ground_state": {"method": "r²SCAN", "program": "dft", "energy_above_hull_meV_per_atom": 18, "band_gap_eV": 0.71, "band_gap_with_spin_orbit_eV": 0.68, "magnetic_order": "antiferromagnetic"}, "notes_on_the_results": {"notes": ["The gap with spin–orbit coupling is HSE06's, less the 0.03 eV that the coupling takes from the gap in r²SCAN on this structure.", "The coupling changes the ground state's gap by at most a third, and on average narrows its direct gaps by under a third of the least one, so the bands are taken not to be inverted by it."]}, "run_times": {"this_property": ["HSE06 single point with band energies (18 atoms, 32 k-points, bands at 7 k-points, spin-polarised): 82 s on 16 vCPUs (Intel Xeon)."]}}